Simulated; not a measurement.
{"formula": "AgInGeSe4", "space_group": "I-4", "property": "surface energy and band edges", "of": {"face": "(1 1 4)", "terminations": ["half a plane of Se, with Se at 0.78 Å and InSe at 1.00 Å beneath it as cut", "half a plane of Se, with AgGeSe at 0.17 Å beneath it as cut"]}, "method": {"name": "r²SCAN+rVV10 on a slab", "program": "dft"}, "notes": ["The cut leaves half of one plane on each side, and a face that ends in a whole plane can have very different values.", "The cut breaks 3.1 In–Se (2.61 Å), 1.9 Ag–Se (2.65 Å) and 1.9 Ge–Se (2.37 Å) bonds per nm², for the two new faces together.", "The slab's two sides differ, so its energy and stress are their means, and any pair of numbers is in the order of the terminations.", "The slab is bare and stoichiometric. A learned potential (PET-OMat) chose its cut.", "The remaining notes are on the crystal's structure and ground state.", "r²SCAN+rVV10 puts Cu's and Ag's filled d levels too high, so such a compound's gap is typically 0.6 to 1.1 eV too narrow, and can close."], "caution": "Some of these results are doubtful; see the notes after them.", "structure": {"cell": {"a": 5.772, "c": 10.904}, "sites": [["Ag", "2a", 0, 0, 0], ["In", "2c", 0, 0.5, 0.25], ["Ge", "2b", 0, 0, 0.5], ["Se", "8g", 0.2012, 0.2572, 0.6324]], "relaxed_in": "r²SCAN+rVV10", "starting_structure": "a calculated one from the Materials Project", "slab": {"atoms": 112, "thickness_A": 18.1, "surface_cell": {"a": 10.63, "b": 15.69, "gamma": 73.9}}}, "values": {"mean_surface_energy_J_per_m2": null, "ionisation_energy_eV": null, "electron_affinity_eV": null}, "ground_state": {"method": "r²SCAN+rVV10", "program": "dft", "energy_above_hull_meV_per_atom": 0, "magnetic_order": "none"}, "notes_on_the_results": {"notes": ["As cut, the slab has an electric field inside, from a polar cut or from charge that passes between its sides, and it wasn't relaxed. Another termination of this face needn't have one. Such a field tilts a slab's levels, and makes its energy depend on its thickness. So its figures are unreliable, and none is given as a value."], "on_the_method": {"known_error": "None applies, since it gives no value."}}, "run_times": {"this_property": ["The learned potential PET-OMat, first guess at the structure, which DFT may not use (7 atoms): 10 s on 4 vCPUs (AMD EPYC).", "The learned potential PET-OMat, screening and relaxations of candidate slabs, 5 runs (at most 128 atoms): from 88 s (1 face) to 5.6 min (14 faces) on 16 vCPUs (AMD EPYC), summing to 13 min.", "r²SCAN+rVV10 single point, 28 runs: from 10 s (14 atoms, 44 k-points) to 11 min (112 atoms, 24 k-points, cell with vacuum) on 16 vCPUs (AMD EPYC), summing to 68 min.", "r²SCAN+rVV10 single point, 6 runs: from 11 s (7 atoms, 54 k-points) to 25 s (14 atoms, 36 k-points) on 4 vCPUs (AMD EPYC), summing to 96 s.", "r²SCAN+rVV10 relaxation in a fixed cell, 3 runs (cell with vacuum): from 4.8 min (56 atoms, 6 k-points, 17 steps) to 14 min (84 atoms, 18 k-points, 14 steps) on 16 vCPUs (AMD EPYC), summing to 24 min.", "r²SCAN+rVV10 single point with band energies, 2 runs (7 atoms, bands at 1 k-point): 9 s (4×4×4 k-mesh) and 9 s (75 k-points) on 4 vCPUs (AMD EPYC).", "HSE06 single point with band energies (7 atoms, 75 k-points, bands at 2 k-points): 25 s on 16 vCPUs (AMD EPYC).", "Together these used 28 vCPU-hours.", "These runs were for 9 cuts of its faces together."]}}